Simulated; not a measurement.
{"formula": "Zn3BeO4", "space_group": "I-42m", "property": "band gap under pressure", "method": {"name": "r²SCAN, from cells of slightly less and more volume with the shape and atoms relaxed, at 0 K", "program": "dft", "known_error": "In our tests of r²SCAN on nine mostly stiff crystals without moments, the gap's dE/d ln V was on average 1.0 eV from the measured one and its dE/dP 7 meV per GPa, though a soft crystal's error per GPa can be many times that."}, "notes": ["The remaining notes are on the crystal's structure and ground state.", "The gap of an oxide of Zn, Cd, In or tetravalent Sn in r²SCAN is often half the real one."], "caution": "The crystal's structure or ground state is in some doubt; see the notes after the results.", "values": {"gap_slope_with_pressure_meV_per_GPa": 16.3, "gap_slope_with_log_volume_eV": -2.71, "least_direct_gap_slope_with_log_volume_eV": -2.71, "hydrostatic_bulk_modulus_GPa": 166}, "structure": {"cell": {"a": 4.375, "c": 8.617}, "sites": [["Zn", "2a", 0, 0, 0], ["Zn", "4d", 0, 0.5, 0.25], ["Be", "2b", 0, 0, 0.5], ["O", "8i", 0.2196, 0.2196, 0.3884]], "relaxed_in": "r²SCAN", "starting_structure": "a calculated one from the Materials Project"}, "ground_state": {"method": "r²SCAN", "program": "dft", "energy_above_hull_meV_per_atom": 39, "band_gap_eV": 2.14, "magnetic_order": "none"}, "notes_on_the_results": {"notes": ["With 2% less and more volume (steps of 0.02 in ln V), and the shape and atoms relaxed, the pressure changes by +3.46 and −3.18 GPa, which is a bulk modulus of 166 GPa. Each 1% of volume changes a by 0.32% and c by 0.36%.", "The r²SCAN gap changes by +54 meV when squeezed and by −54 meV when stretched, so dE/d ln V is −2.71 eV and dE/dP is 16.3 meV per GPa.", "The gap stays direct, so the least direct gap has nearly the same slope.", "The remaining notes are on the crystal's structure and ground state.", "Another structure of this formula, one from Alexandria in space group Pmn2_1, lies 16 meV per atom below the crystal."]}, "run_times": {"this_property": ["r²SCAN relaxation in a fixed cell, 5 runs (8 atoms, 432 k-points): from 8 s (1 step) to 12 s (3 steps) on 4 vCPUs (AMD EPYC), summing to 54 s.", "r²SCAN single point with band energies, 3 runs (8 atoms): from 5 s (128 k-points, bands at 49 k-points) to 9 s (5×5×5 k-mesh, bands at 39 k-points) on 4 vCPUs (AMD EPYC), summing to 21 s.", "Together these used 5.0 vCPU-minutes."]}}